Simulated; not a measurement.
{"material": "amorphous SiO₂/largely crystalline HfO₂ with an oxide layer of 75% P and 25% Ba", "family": "dipole layers between amorphous silica and largely crystalline hafnia", "design": {"dopant": "P", "codopant": "Ba", "share": 25}, "added_cations_1e14_per_cm2": {"Ba": 1.81, "P": 5.44}, "method": "Learned potentials made this structure. NEP89 quenched the two films, and PET-MAD relaxed them, and then, with every mass set to 25 u, melted the middle of the stack at 5000 K, held it at 3200 K for 4.5 ps, cooled it to 1400 K in 9 ps and then to 100 K, and relaxed it. r²SCAN at 500 eV (PAW, Γ point, dipole correction) then relaxed it for up to 12 steps, towards 0.12 eV/Å. Atoms tagged 0 stayed where the potentials put them, and those tagged 2 moved as one body. The undoped stacks' and crystalline oxides' values were calculated beforehand in the DFT code, with the same PAW files. A threshold shift is the vacuum step of a blank, which is the same stack with a layer of HfO₂, less this stack's. In trials with P alone, no chain of bonds joined the silica to the hafnia in 3 of 16 cells. The shift of such a cell is that of two separate faces with the oxide between them, and not of a bonded gate stack.", "check_against_measurements": "This method missed its check: for six elements, differences between mean shifts were 0.32 V off, where 0.25 was allowed and predicting no change gives 0.44. That supports a large change's direction, and not its size. The other quantities are unchecked. No measured shift was compared for Ba. No measured shift was compared for P.", "limits": "There is no silicon channel, gate metal or fixed charge, and the layer was put at the interface by hand. The potentials have no explicit long-range electrostatics. PET-MAD's energies favour large dipoles more than r²SCAN's do, so it probably exaggerates differences between layers. The slab's free faces can set its gap. The melt's height is fixed by an assumed volume for each oxide, which the added thickness mostly repeats.", "note": "This is one small glass. Its step scatters from glass to glass by 0.6 to 1.2 V, depending on the layer, so only the mean of many is a prediction. A state's shares are as the DFT code divides it among the atoms, and another division would give other shares.", "zero_of_the_shifts": "The blank only adds HfO₂ to HfO₂, which should shift nothing, yet its vacuum step lies 0.26 ± 0.05 V from that of the stack with no layer, for an unknown cause. So the zero of these shifts is unsure by about that much, and those from the blank were mostly more negative than the measured ones.", "threshold_shift_of_all_cells_V": {"mean": -0.817, "standard_error": 0.097, "cells": 127, "mean_from_the_stack_with_no_layer": -0.553}, "r2SCAN": {"vacuum_step_hafnia_less_silica_eV": -0.437, "slab_gap_eV": 4.361, "highest_filled_state_shares": {"Si": 0.0, "O": 0.96, "Hf": 0.01, "P": 0.02, "Ba": 0.01}, "lowest_empty_state_shares": {"Si": 0.0, "O": 0.4, "Hf": 0.59, "P": 0.0, "Ba": 0.0}, "threshold_shift_V": -1.036, "largest_force_left_eV_per_angstrom": 0.328, "dopants": {"Ba": {"effective_coordination_number": 5.81, "oxygen_bond_angstrom": 2.779, "share_of_its_oxygens_on_Si": 0.0, "share_of_its_oxygens_on_Hf": 0.58}, "P": {"effective_coordination_number": 3.83, "oxygen_bond_angstrom": 1.532, "share_of_its_oxygens_on_Si": 0.1, "share_of_its_oxygens_on_Hf": 0.48}}, "Si_O_Si_bridges": 47, "oxygens_on_one_Si": 2, "O_O_bonds": 0}, "structure_from_the_learned_potentials": {"cell_angstrom": [10.5, 10.5, 30.0], "elements": "Si Si O O O O O Si O O Si O O O Si O O O Si O O Si Si O O O O Si O O O O Si O Si O Si O Si O O O O O Si O Si Si Si O O Si Si O O O O O O Si O O O O O Si O Si Si O Si O O O O Hf O Hf Hf Hf O O O O O O Hf Hf Hf O O O Hf Hf Hf O O O O O Hf O O O O Hf Hf O O Hf O Hf O O O Hf Hf O O O Hf Hf O O Hf O Hf Hf O Hf O Hf O O O O O O O O O O O O O O P O O O Ba O O O P O O P P O P P O O O O O O Ba", "tags": "0001110101000000110010010001101100011110110111111000000001011011000101102221221221121121121221121121222211112222121212121211112221221111111122221111111111111111111111111", "positions_angstrom": [[7.484, 8.54, 6.124], [7.099, 0.85, 6.112], [1.597, 6.34, 5.782], [5.171, 0.453, 11.803], [5.323, 4.366, 12.12], [7.663, 0.681, 12.286], [4.735, 9.194, 8.79], [2.068, 8.79, 11.533], [6.748, 2.186, 5.246], [7.37, 9.068, 13.756], [2.865, 2.581, 6.249], [6.34, 3.605, 7.357], [8.898, 7.745, 6.171], [1.711, 3.65, 5.812], [1.023, 4.974, 6.423], [5.766, 0.5, 7.012], [2.71, 4.891, 12.313], [7.947, 4.8, 11.84], [5.43, 6.338, 5.888], [4.28, 2.982, 5.609], [6.703, 2.541, 10.873], [6.027, 9.98, 8.263], [9.657, 0.68, 7.943], [9.754, 3.089, 11.356], [5.428, 6.012, 7.503], [2.886, 7.628, 7.738], [1.308, 4.886, 8.025], [3.816, 3.844, 11.779], [1.583, 6.168, 10.263], [9.919, 5.189, 6.231], [6.668, 0.227, 9.622], [0.1, 5.482, 12.335], [6.574, 5.019, 8.139], [10.076, 2.051, 8.737], [5.82, 3.424, 5.816], [3.845, 3.719, 10.142], [6.527, 0.953, 11.078], [3.457, 2.347, 12.366], [1.612, 5.996, 11.884], [6.456, 7.503, 5.458], [1.502, 2.854, 10.107], [9.754, 5.143, 9.865], [7.07, 8.876, 7.672], [2.081, 7.451, 12.462], [6.613, 4.141, 11.154], [6.455, 4.87, 9.723], [9.506, 4.683, 11.4], [3.618, 0.877, 11.656], [9.908, 9.806, 10.577], [3.097, 2.569, 7.848], [2.08, 8.963, 5.652], [1.762, 10.338, 6.483], [2.645, 7.499, 6.134], [8.332, 1.097, 7.132], [2.472, 10.2, 7.926], [7.482, 9.965, 5.312], [10.321, 6.966, 8.182], [2.887, 8.583, 10.183], [4.007, 6.961, 5.444], [0.528, 5.816, 9.107], [10.49, 0.749, 11.003], [2.395, 1.121, 5.728], [9.474, 9.963, 9.031], [3.391, 1.123, 10.054], [0.201, 0.15, 6.812], [9.241, 6.435, 7.061], [7.943, 5.784, 7.752], [0.053, 2.197, 10.291], [3.154, 8.936, 8.66], [0.554, 8.786, 10.964], [2.949, 2.569, 9.436], [5.884, 4.93, 5.16], [5.602, 4.177, 22.824], [5.604, 7.678, 22.817], [8.13, 0.684, 23.018], [0.144, 7.654, 20.742], [8.127, 7.682, 23.015], [4.346, 0.677, 24.401], [5.54, 0.699, 20.609], [9.595, 4.18, 24.413], [2.876, 7.674, 23.008], [3.856, 4.315, 19.228], [6.723, 5.854, 21.189], [0.355, 0.69, 22.82], [9.654, 10.188, 13.582], [1.501, 5.881, 21.194], [4.347, 4.176, 24.406], [7.774, 2.603, 18.955], [2.716, 9.318, 19.316], [5.635, 2.43, 24.781], [9.505, 9.455, 21.041], [0.351, 4.178, 22.83], [9.596, 7.681, 24.402], [8.026, 6.057, 19.634], [10.489, 4.094, 20.661], [3.196, 2.423, 24.836], [1.525, 9.347, 21.098], [9.263, 7.604, 19.228], [0.387, 9.432, 24.764], [4.184, 2.296, 20.724], [1.764, 9.428, 23.297], [0.353, 7.676, 22.819], [2.88, 0.681, 23.01], [3.197, 9.426, 24.822], [1.224, 9.544, 14.869], [0.226, 0.628, 20.659], [5.298, 4.2, 20.698], [9.058, 4.32, 19.118], [8.446, 5.936, 24.834], [9.599, 0.682, 24.404], [5.606, 0.688, 22.822], [1.76, 2.428, 23.31], [3.46, 1.999, 17.606], [5.635, 9.429, 24.768], [5.227, 0.558, 16.354], [7.012, 5.93, 23.306], [2.671, 2.624, 19.404], [8.127, 4.181, 23.027], [4.199, 5.991, 21.081], [3.197, 5.93, 24.832], [5.264, 7.767, 20.738], [7.014, 9.432, 23.305], [1.416, 2.521, 21.156], [9.695, 10.1, 16.081], [8.048, 9.26, 19.636], [6.737, 2.69, 20.982], [4.344, 7.675, 24.396], [1.759, 5.925, 23.309], [8.448, 9.431, 24.833], [2.782, 5.986, 19.639], [0.386, 5.932, 24.78], [7.011, 2.432, 23.312], [4.201, 9.515, 20.85], [8.765, 1.581, 17.383], [6.691, 9.383, 21.222], [7.367, 0.663, 19.647], [6.692, 7.72, 19.312], [5.796, 2.09, 18.385], [9.512, 2.219, 20.292], [1.808, 0.728, 19.371], [8.448, 2.43, 24.84], [5.635, 5.929, 24.773], [0.387, 2.427, 24.783], [2.876, 4.177, 23.024], [7.802, 6.08, 17.428], [4.546, 0.06, 18.732], [9.029, 0.095, 17.418], [6.494, 4.621, 18.94], [0.394, 1.506, 14.854], [8.693, 9.192, 11.525], [10.237, 5.215, 16.793], [7.824, 9.66, 17.516], [5.497, 5.449, 16.651], [2.157, 9.361, 17.275], [0.075, 0.088, 14.856], [1.48, 7.572, 19.234], [2.632, 10.184, 12.19], [4.781, 1.197, 17.615], [8.248, 9.85, 12.886], [1.323, 4.27, 19.083], [1.957, 8.494, 16.014], [6.716, 4.946, 17.318], [3.965, 7.603, 19.085], [9.498, 5.886, 21.061], [9.872, 10.279, 18.666], [7.459, 3.672, 16.938], [0.964, 7.363, 16.186], [3.27, 8.15, 15.388], [5.671, 8.346, 16.316]]}, "structure_after_r2SCAN": {"cell_angstrom": [10.5, 10.5, 30.0], "elements": "Si Si O O O O O Si O O Si O O O Si O O O Si O O Si Si O O O O Si O O O O Si O Si O Si O Si O O O O O Si O Si Si Si O O Si Si O O O O O O Si O O O O O Si O Si Si O Si O O O O Hf O Hf Hf Hf O O O O O O Hf Hf Hf O O O Hf Hf Hf O O O O O Hf O O O O Hf Hf O O Hf O Hf O O O Hf Hf O O O Hf Hf O O Hf O Hf Hf O Hf O Hf O O O O O O O O O O O O O O P O O O Ba O O O P O O P P O P P O O O O O O Ba", "tags": "0001110101000000110010010001101100011110110111111000000001011011000101102221221221121121121221121121222211112222121212121211112221221111111122221111111111111111111111111", "positions_angstrom": [[7.484, 8.54, 6.124], [7.099, 0.85, 6.112], [1.597, 6.34, 5.782], [5.147, 0.449, 11.738], [5.3, 4.405, 12.122], [7.619, 0.761, 12.147], [4.735, 9.194, 8.79], [2.043, 8.793, 11.541], [6.748, 2.186, 5.246], [7.213, 9.136, 13.569], [2.865, 2.581, 6.249], [6.34, 3.605, 7.357], [8.898, 7.745, 6.171], [1.711, 3.65, 5.812], [1.023, 4.974, 6.423], [5.766, 0.5, 7.012], [2.677, 4.881, 12.317], [7.93, 4.795, 11.832], [5.43, 6.338, 5.888], [4.28, 2.982, 5.609], [6.611, 2.597, 10.785], [6.027, 9.98, 8.263], [9.657, 0.68, 7.943], [9.731, 3.083, 11.344], [5.428, 6.012, 7.503], [2.886, 7.628, 7.738], [1.308, 4.886, 8.025], [3.802, 3.854, 11.791], [1.57, 6.16, 10.261], [9.919, 5.189, 6.231], [6.661, 0.27, 9.567], [0.074, 5.489, 12.322], [6.574, 5.019, 8.139], [10.076, 2.051, 8.737], [5.82, 3.424, 5.816], [3.824, 3.743, 10.148], [6.461, 1.014, 10.998], [3.47, 2.354, 12.36], [1.598, 5.993, 11.879], [6.456, 7.503, 5.458], [1.486, 2.875, 10.104], [9.743, 5.135, 9.856], [7.07, 8.876, 7.672], [2.071, 7.442, 12.447], [6.575, 4.182, 11.146], [6.442, 4.929, 9.722], [9.487, 4.674, 11.389], [3.596, 0.888, 11.65], [9.89, 9.797, 10.549], [3.097, 2.569, 7.848], [2.08, 8.963, 5.652], [1.762, 10.338, 6.483], [2.645, 7.499, 6.134], [8.332, 1.097, 7.132], [2.472, 10.2, 7.926], [7.482, 9.965, 5.312], [10.321, 6.966, 8.182], [2.829, 8.591, 10.168], [4.007, 6.961, 5.444], [0.52, 5.808, 9.106], [10.486, 0.735, 10.97], [2.395, 1.121, 5.728], [9.49, 9.942, 8.995], [3.36, 1.141, 10.046], [0.201, 0.15, 6.812], [9.241, 6.435, 7.061], [7.943, 5.784, 7.752], [0.05, 2.195, 10.293], [3.154, 8.936, 8.66], [0.507, 8.778, 11.018], [2.936, 2.591, 9.439], [5.884, 4.93, 5.16], [5.231, 4.77, 22.25], [5.234, 8.271, 22.243], [7.759, 1.277, 22.444], [-0.217, 8.26, 20.182], [7.756, 8.275, 22.441], [3.975, 1.27, 23.827], [5.189, 1.272, 20.058], [9.224, 4.773, 23.839], [2.505, 8.267, 22.434], [3.518, 4.912, 18.644], [6.358, 6.469, 20.582], [-0.016, 1.283, 22.246], [9.472, 10.289, 13.434], [1.138, 6.439, 20.604], [3.976, 4.768, 23.832], [7.434, 3.182, 18.382], [2.407, 9.921, 18.795], [5.265, 3.022, 24.207], [9.13, 10.038, 20.521], [-0.02, 4.771, 22.256], [9.225, 8.274, 23.828], [7.697, 6.655, 19.038], [10.15, 4.685, 20.092], [2.825, 3.016, 24.262], [1.165, 9.974, 20.554], [8.927, 8.214, 18.655], [0.016, 10.025, 24.19], [3.856, 2.888, 20.12], [1.393, 10.021, 22.723], [-0.017, 8.269, 22.245], [2.509, 1.274, 22.436], [2.826, 10.018, 24.248], [1.057, 9.634, 14.43], [-0.096, 1.233, 20.113], [4.948, 4.802, 20.11], [8.726, 4.902, 18.561], [8.075, 6.529, 24.26], [9.228, 1.275, 23.83], [5.236, 1.281, 22.248], [1.389, 3.021, 22.736], [3.134, 2.589, 17.006], [5.264, 10.022, 24.194], [4.82, 1.042, 15.77], [6.641, 6.523, 22.732], [2.343, 3.206, 18.807], [7.756, 4.774, 22.453], [3.833, 6.574, 20.504], [2.826, 6.524, 24.258], [4.942, 8.333, 20.154], [6.643, 10.025, 22.731], [1.079, 3.109, 20.577], [9.883, 10.735, 15.816], [7.728, 9.875, 19.076], [6.387, 3.286, 20.37], [3.974, 8.268, 23.822], [1.388, 6.518, 22.735], [8.078, 10.024, 24.259], [2.43, 6.582, 19.054], [0.015, 6.525, 24.206], [6.641, 3.025, 22.738], [3.866, 10.094, 20.303], [8.632, 2.209, 16.848], [6.349, 9.971, 20.642], [6.98, 1.248, 19.027], [6.368, 8.342, 18.705], [5.521, 2.701, 17.626], [9.158, 2.809, 19.758], [1.49, 1.314, 18.792], [8.077, 3.023, 24.266], [5.264, 6.522, 24.199], [0.017, 3.02, 24.209], [2.505, 4.77, 22.45], [7.49, 6.662, 16.847], [4.228, 0.704, 18.194], [8.897, 0.727, 16.926], [6.174, 5.191, 18.326], [0.565, 1.664, 14.074], [8.599, 9.215, 11.404], [9.901, 5.542, 16.237], [7.699, 10.296, 16.874], [5.232, 5.953, 15.998], [2.019, 9.79, 16.743], [0.09, 0.34, 14.427], [1.163, 8.21, 18.738], [2.625, 10.187, 12.164], [4.451, 1.773, 17.005], [8.129, 9.908, 12.732], [0.973, 4.822, 18.49], [1.881, 8.757, 15.618], [6.439, 5.498, 16.711], [3.652, 8.185, 18.53], [9.137, 6.485, 20.478], [9.581, 10.905, 18.259], [7.242, 4.259, 16.342], [0.968, 7.589, 15.91], [3.176, 8.426, 14.968], [5.509, 8.826, 15.889]]}, "run_times": ["melt and quench of 2 cells with the learned potential PET-MAD, 64 runs (169 atoms): 2,009 to 7,471 s each on 4 vCPUs (AMD EPYC, Intel Xeon).", "r²SCAN relaxation, 128 runs (169 atoms): 152 to 1,384 s each on 16 vCPUs (AMD EPYC, Intel Xeon).", "HSE06 single point, 4 runs (169 atoms): 619 to 763 s each on 16 vCPUs (AMD EPYC)."]}